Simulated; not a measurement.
{"formula": "Cr2Th3N6", "space_group": "I4/mmm", "property": "relaxed structure and formation energy", "method": {"name": "r²SCAN", "program": "our DFT code", "known_error": "On magnetic metals in our tests, it missed measured formation enthalpies by 0.08 eV per atom and volumes by 2% on average. Its competing phases and elements may have used any of our builds. Put on one zero, their energies agreed within 0.13 meV per atom in nine of ten, but about one magnetic run in fifty ended in another state."}, "notes": ["A learned potential took the relaxation's first steps, and DFT finished it. No distortion of lower symmetry was looked for, except any that an order of spins or orbitals brings, so the crystal may be unstable against one.", "The values with spin–orbit coupling rest on a further run, with no atom moved and the spins started along c. All the others leave it out. In our tests on ThN and ThTe, the coupling raised the formation energy by 0.01 eV per atom in our DFT code, but by 0.06 and 0.03 in VASP.", "The hull is built from a list of measured and predicted phases of these elements, in the same method. Most of those were relaxed by a learned potential and then loosely by DFT, which in a few left the potential's cell as it was.", "In our tests the cohesive energies of 22 transition metals missed by 0.4 eV per atom on average, and a compound carries its elements' errors in proportion.", "In our tests the cohesive energies of Th to Cm missed by up to 1 eV per atom.", "The states at the Fermi level are averaged over about 0.1 eV.", "A label such as Th1 counts that element's sites, in the structure's order.", "Our list of phases has no other structure of this formula, so none was compared.", "Thorium has no stable isotope, so this crystal is radioactive.", "r²SCAN can give a metal moments that are too large, or that the real one lacks, and can choose the wrong order."], "caution": "Some of these results are doubtful; see the notes after them.", "structure": {"cell": {"a": 3.864, "c": 19.387}, "sites": [["Cr", "4e", 0, 0, 0.4057], ["Th", "2a", 0, 0, 0], ["Th", "4e", 0, 0, 0.1791], ["N", "4e", 0, 0, 0.2995], ["N", "8g", 0, 0.5, 0.0865]], "relaxed_in": "r²SCAN", "before_relaxation": {"source": "a calculated one from the Alexandria database", "space_group": "I4/mmm", "cell": {"a": 3.817, "c": 19.584}, "sites": [["Cr", "4e", 0, 0, 0.4071], ["Th", "2a", 0, 0, 0], ["Th", "4e", 0, 0, 0.1802], ["N", "4e", 0, 0, 0.2998], ["N", "8g", 0, 0.5, 0.0868]]}}, "values": {"formation_energy_eV_per_atom": -1.483, "energy_above_hull_meV_per_atom": 9, "cohesive_energy_eV_per_atom": 6.35, "band_gap_eV": 0.0, "states_at_fermi_level_per_eV_per_atom": 0.24, "unenhanced_sommerfeld_coefficient_mJ_per_K2_per_mol_of_atoms": 0.56, "density_g_per_cm3": 10.15, "volume_Å3_per_atom": 13.15, "magnetic_order": "antiferromagnetic", "kind_of_order_is_decided_in_this_method": true, "net_moment_μB_per_formula_unit": 0.0, "formation_energy_with_spin_orbit_eV_per_atom": -1.479, "band_gap_with_spin_orbit_eV": 0.0, "states_at_fermi_level_with_spin_orbit_per_eV_per_atom": 0.24, "dimensions_of_bonding": 3, "is_polar": false, "nearest_neighbours_Å": {"Cr–N": 1.94, "Th–N": 2.33}, "neighbours": {"Cr": "5 N (4 at 1.94 and 1 at 2.06 Å) and 8 Th (4 at 3.19 and 4 at 3.29 Å)", "Th1": "8 N at 2.56 Å, 8 Cr at 3.29 Å and 6 Th (2 at 3.47 and 4 at 3.86 Å) [ThN₈ cube]", "Th2": "9 N (1 at 2.33, 4 at 2.64 and 4 at 2.76 Å), 4 Cr at 3.19 Å and 9 Th (1 at 3.47, 4 at 3.86 and 4 at 3.88 Å)", "N1": "1 Cr at 2.06 Å and 5 Th (1 at 2.33 and 4 at 2.76 Å)", "N2": "2 Cr at 1.94 Å (171° apart) and 4 Th (2 at 2.56 and 2 at 2.64 Å)"}, "shortest_distances_of_other_pairs_Å": {"Cr–Cr": 3.66}, "lowest_mixture_of_other_formulas": [{"formula": "CrTh3N6", "space_group": "Cmc2_1", "share_of_atoms": 0.455, "formation_energy_eV_per_atom": -1.575, "structure_is_from": "Alexandria"}, {"formula": "CrTh2N3", "space_group": "Immm", "share_of_atoms": 0.409, "formation_energy_eV_per_atom": -1.61, "structure_is_from": "the Materials Project"}, {"formula": "CrN", "space_group": "Fm-3m", "share_of_atoms": 0.136, "formation_energy_eV_per_atom": -0.862, "structure_is_from": "the Materials Project"}], "energy_above_that_mixture_meV_per_atom": 9}, "notes_on_the_results": {"notes": ["Through its 5 N, Cr shares faces with 4 Th, edges with 4 Th, and corners with 4 Cr (Cr–N–Cr 171°) and 1 Th. Through its 8 N, Th1 shares faces with 2 Th, edges with 8 Cr and 4 Th, and corners with 8 Th. Through its 9 N, Th2 shares faces with 4 Cr and 5 Th, edges with 4 Th, and corners with 1 Cr and 8 Th.", "The formation energy is relative to antiferromagnetic bcc Cr, fcc Th and N₂ molecules.", "Against the structure on which the magnetic orders were first compared, the lowest one's relaxation strains the crystal by up to 1.1% and shifts atoms by up to 0.09 Å.", "It has no gap, as the valence and conduction bands overlap, by at least 0.58 eV.", "With spin–orbit coupling it has no gap, as the valence and conduction bands overlap by at least 0.56 eV. Without it there is none, as they overlap by at least 0.58 eV. The two overlaps come from different k-points, so a change in them needn't all be the coupling's."]}, "run_times": {"relaxation_and_ground_state": ["The learned potential PET-OMat, first guess at the structure, which DFT may not use (11 atoms): 7 s on 4 vCPUs (Intel Xeon).", "Our DFT code, r²SCAN single point, 5 runs (spin-polarised): from 7 s (11 atoms, 72 k-points) to 62 s (22 atoms, 196 k-points, light settings) on 4 vCPUs (Intel Xeon 6975P-C), summing to 2.6 min.", "Our DFT code, r²SCAN relaxation (11 atoms, 256 k-points, spin-polarised, 7 steps): 26 s on 4 vCPUs (Intel Xeon 6975P-C).", "Our DFT code, r²SCAN relaxation (22 atoms, 144 k-points, spin-polarised, 6 steps): 6 s on one H100 GPU.", "Our DFT code, r²SCAN single point, 8 runs (light settings): from 8 s (11 atoms, 288 k-points) to 62 s (22 atoms, 128 k-points, spin-polarised) on 4 vCPUs (Intel Xeon), summing to 4.0 min.", "Our DFT code, r²SCAN single point, 4 runs (22 atoms, spin-polarised, light settings): from 7 s to 54 s (both of those: 144 k-points) on 16 vCPUs, summing to 88 s.", "Our DFT code, r²SCAN single point (22 atoms, 336 k-points, spin-polarised): 4 s on one H100 GPU.", "Our DFT code, r²SCAN relaxation (22 atoms, 128 k-points, spin-polarised, 9 steps): 6 s on one H100 GPU.", "Our DFT code, r²SCAN single point with band energies, 2 runs (22 atoms, 336 k-points, spin-polarised): 33 s (bands at 149 k-points) and 39 s (bands at 18 k-points) on 16 vCPUs (AMD EPYC).", "Our DFT code, r²SCAN single point with band energies (22 atoms, 336 k-points, bands at 40 k-points, spin-polarised): 4 s on one H100 GPU.", "Our DFT code, r²SCAN single point with density of states (22 atoms, 100 k-points, 800-point k-mesh for the density of states, spin-polarised): 5 s on one H100 GPU.", "Our DFT code, r²SCAN+SOC single point with density of states (22 atoms, 100 k-points, 800-point k-mesh for the density of states): 2.9 min on 16 vCPUs (AMD EPYC).", "Our DFT code, r²SCAN+SOC single point with band energies (22 atoms, 100 k-points, bands at 14 k-points): 2.1 min on 4 vCPUs (AMD EPYC 9R45).", "Together these used 2.1 vCPU-hours and 24 s of an H100."]}}